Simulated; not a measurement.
{"series": "Al(C2H5)F2* → Al(C2H5)F* + F*, on the clean faces of conductors", "what_changes": "the face", "about": "These values are gathered from the members' own records, and the series may have further members that aren't given here. A pair of members is compared in the methods that have both. The methods disagree on it if two put it in opposite orders, each by more than any stated margin, and it's otherwise too close to tell if one is within that margin. Signs are counted likewise. A percentage is null where the mean size is within the margin. Agreement between methods doesn't show that they're right.", "quantities": [{"quantity": "the reaction's energy, in eV", "methods_and_checks": ["Plane-wave PAW DFT. rev-vdW-DF2 made the structures and vibrations, from starts that learned potentials proposed, and r²SCAN+rVV10, optB88-vdW and RPBE are single points on those structures. optB88-vdW is close kin to rev-vdW-DF2, so their agreement shows little, and RPBE has no dispersion, so it binds large fragments too weakly. A star marks what is adsorbed. Each fragment is alone in its cell on a clean face, where a film that grows is crowded and rough. Energies are electronic, with no zero-point energy unless they say so. Against 9 binding energies of H, O and small molecules on Ru, Rh and Ir, derived from measurements, the mean absolute error was 0.33 eV (29% of the mean size) in rev-vdW-DF2, 0.49 (43%) in r²SCAN+rVV10, 0.33 (29%) in optB88-vdW and 0.29 (25%) in RPBE. In rev-vdW-DF2, all of them were too strong. RPBE's error is mostly that of NH₃ and two alkanes, which it binds too weakly or not at all. In rev-vdW-DF2, 7 differences between them of over 0.2 eV (0.61 on average) were 25% off, and 100% had the right sign. So rev-vdW-DF2 missed our pass mark (0.2 eV and 25%, with differences under 50% off and 85% right in sign). Trends between faces are barely tested. No measured case had a halogen, a precursor or a large ligand, or was on Mo or a compound. In all 26 whole reactions that were checked against tabulated enthalpies (of metal halides, carbonyls and RuO₄), all four methods put the way from the gaseous precursor to the film too far uphill, by a mean 1.6 to 1.9 eV a molecule (47% to 57% of the mean size). Their spread doesn't show this error, and how it's shared among the steps is unknown."], "members": [{"member": "Al₃Ta(110)", "rev-vdW-DF2": 0.73, "r²SCAN+rVV10": 0.81, "optB88-vdW": 0.75, "RPBE": 0.65}, {"member": "Al₃Ti(110)", "rev-vdW-DF2": 0.46, "r²SCAN+rVV10": 0.5, "optB88-vdW": 0.49, "RPBE": 0.41}, {"member": "CoAl(110)", "rev-vdW-DF2": 0.54, "r²SCAN+rVV10": 0.47, "optB88-vdW": 0.59, "RPBE": 0.6}, {"member": "D0₂₃-ZrAl₃(110)", "rev-vdW-DF2": 0.24, "r²SCAN+rVV10": 0.29, "optB88-vdW": 0.28, "RPBE": 0.19}, {"member": "IrAl(110)", "rev-vdW-DF2": 0.69, "r²SCAN+rVV10": 0.78, "optB88-vdW": 0.7, "RPBE": 0.61}, {"member": "NiAl(100)", "rev-vdW-DF2": 0.09, "r²SCAN+rVV10": 0.17, "optB88-vdW": 0.09, "RPBE": -0.04}, {"member": "NiAl(110)", "rev-vdW-DF2": 0.71, "r²SCAN+rVV10": 0.8, "optB88-vdW": 0.72, "RPBE": 0.62}, {"member": "Ni₂Al₃(10-11)", "rev-vdW-DF2": 0.38, "r²SCAN+rVV10": 0.36, "optB88-vdW": 0.43, "RPBE": 0.34}, {"member": "RhAl(110)", "rev-vdW-DF2": 0.59, "r²SCAN+rVV10": 0.64, "optB88-vdW": 0.61, "RPBE": 0.53}, {"member": "RuAl(100)", "rev-vdW-DF2": 0.82, "r²SCAN+rVV10": 1.03, "optB88-vdW": 0.79, "RPBE": 0.66}, {"member": "RuAl(110)", "rev-vdW-DF2": 0.58, "r²SCAN+rVV10": 0.64, "optB88-vdW": 0.57, "RPBE": 0.51}, {"member": "γ-TiAl(110)", "rev-vdW-DF2": 0.42, "r²SCAN+rVV10": 0.49, "optB88-vdW": 0.45, "RPBE": 0.44}], "agreement": {"margin": 0.05, "all methods but RPBE": {"on_each_member's_sign": {"agree": 12, "disagree": 0}, "on_each_pair's_order": {"agree": 55, "disagree": 0, "too_close_to_tell": 11}}, "all methods": {"on_each_member's_sign": {"agree": 11, "disagree": 0, "too_close_to_tell": 1}, "on_each_pair's_order": {"agree": 50, "disagree": 2, "too_close_to_tell": 14}}, "r²SCAN+rVV10 against rev-vdW-DF2": {"on_each_member's_sign": {"agree": 12, "disagree": 0}, "on_each_pair's_order": {"agree": 56, "disagree": 0, "too_close_to_tell": 10}, "mean_difference": 0.0608, "mean_absolute_difference_as_percent_of_the_mean_size": 14.6, "mean_absolute_difference_in_changes_between_members_as_percent_of_their_mean_size": 28.3}, "optB88-vdW against rev-vdW-DF2": {"on_each_member's_sign": {"agree": 12, "disagree": 0}, "on_each_pair's_order": {"agree": 57, "disagree": 0, "too_close_to_tell": 9}, "mean_difference": 0.0183, "mean_absolute_difference_as_percent_of_the_mean_size": 4.8, "mean_absolute_difference_in_changes_between_members_as_percent_of_their_mean_size": 11.3}, "RPBE against rev-vdW-DF2": {"on_each_member's_sign": {"agree": 11, "disagree": 0, "too_close_to_tell": 1}, "on_each_pair's_order": {"agree": 52, "disagree": 0, "too_close_to_tell": 14}, "mean_difference": -0.0608, "mean_absolute_difference_as_percent_of_the_mean_size": 14.2, "mean_absolute_difference_in_changes_between_members_as_percent_of_their_mean_size": 26.4}}}, {"quantity": "the barrier, as the rise from the reactants to the highest of them, the top and the products, in eV", "methods_and_checks": ["Plane-wave PAW DFT. rev-vdW-DF2 made the structures and vibrations, from starts that learned potentials proposed, and r²SCAN+rVV10, optB88-vdW and RPBE are single points on those structures. optB88-vdW is close kin to rev-vdW-DF2, so their agreement shows little, and RPBE has no dispersion, so it binds large fragments too weakly. A star marks what is adsorbed. Each fragment is alone in its cell on a clean face, where a film that grows is crowded and rough. Energies are electronic, with no zero-point energy unless they say so. Against 15 barriers of small molecules on Ru, Rh, Ir and NiAl, derived from measurements (three are those of functionals that match molecular beams, one of them RPBE), the mean absolute error was 0.41 eV (46% of the mean size) in rev-vdW-DF2, 0.50 (55%) in r²SCAN+rVV10, 0.35 (39%) in optB88-vdW and 0.16 (18%) in RPBE. On average rev-vdW-DF2 put the 7 from the gas 0.56 eV (77%) too low, the 5 splittings on the surface 0.29 eV (31%) too low and the 3 recombinations 0.28 eV (22%) too high. In rev-vdW-DF2, 29 differences between them of over 0.2 eV (0.87 on average) were 58% off, and 86% had the right sign. So rev-vdW-DF2 missed our pass mark (0.2 eV and 25%, with differences under 50% off and 85% right in sign). RPBE met it. Trends between faces are barely tested. No measured case had a halogen, a precursor or a large ligand, or was on Mo or a silicide. In all 26 whole reactions that were checked against tabulated enthalpies (of metal halides, carbonyls and RuO₄), all four methods put the way from the gaseous precursor to the film too far uphill, by a mean 1.6 to 1.9 eV a molecule (47% to 57% of the mean size). Their spread doesn't show this error, and how it's shared among the steps is unknown."], "members": [{"member": "Al₃Ta(110)", "rev-vdW-DF2": 0.73, "r²SCAN+rVV10": 0.81, "optB88-vdW": 0.75, "RPBE": 0.65}, {"member": "Al₃Ti(110)", "rev-vdW-DF2": 0.58, "r²SCAN+rVV10": 0.67, "optB88-vdW": 0.6, "RPBE": 0.51}, {"member": "CoAl(110)", "rev-vdW-DF2": 0.59, "r²SCAN+rVV10": 0.48, "optB88-vdW": 0.62, "RPBE": 0.64}, {"member": "D0₂₃-ZrAl₃(110)", "rev-vdW-DF2": 0.45, "r²SCAN+rVV10": 0.54, "optB88-vdW": 0.47, "RPBE": 0.37}, {"member": "IrAl(110)", "rev-vdW-DF2": 0.7, "r²SCAN+rVV10": 0.79, "optB88-vdW": 0.7, "RPBE": 0.66}, {"member": "NiAl(100)", "rev-vdW-DF2": 0.42, "r²SCAN+rVV10": 0.56, "optB88-vdW": 0.4, "RPBE": 0.32}, {"member": "NiAl(110)", "rev-vdW-DF2": 0.71, "r²SCAN+rVV10": 0.83, "optB88-vdW": 0.72, "RPBE": 0.66}, {"member": "Ni₂Al₃(10-11)", "rev-vdW-DF2": 0.51, "r²SCAN+rVV10": 0.6, "optB88-vdW": 0.51, "RPBE": 0.44}, {"member": "RhAl(110)", "rev-vdW-DF2": 0.64, "r²SCAN+rVV10": 0.71, "optB88-vdW": 0.65, "RPBE": 0.58}, {"member": "RuAl(100)", "rev-vdW-DF2": 1.06, "r²SCAN+rVV10": 1.27, "optB88-vdW": 1.03, "RPBE": 0.93}, {"member": "RuAl(110)", "rev-vdW-DF2": 0.58, "r²SCAN+rVV10": 0.64, "optB88-vdW": 0.57, "RPBE": 0.52}, {"member": "γ-TiAl(110)", "rev-vdW-DF2": 0.6, "r²SCAN+rVV10": 0.71, "optB88-vdW": 0.61, "RPBE": 0.57}], "agreement": {"margin": 0.05, "all methods but RPBE": {"on_each_member's_sign": {"agree": 12, "disagree": 0}, "on_each_pair's_order": {"agree": 46, "disagree": 3, "too_close_to_tell": 17}}, "all methods": {"on_each_member's_sign": {"agree": 12, "disagree": 0}, "on_each_pair's_order": {"agree": 43, "disagree": 7, "too_close_to_tell": 16}}, "r²SCAN+rVV10 against rev-vdW-DF2": {"on_each_member's_sign": {"agree": 12, "disagree": 0}, "on_each_pair's_order": {"agree": 48, "disagree": 3, "too_close_to_tell": 15}, "mean_difference": 0.0867, "mean_absolute_difference_as_percent_of_the_mean_size": 16.6, "mean_absolute_difference_in_changes_between_members_as_percent_of_their_mean_size": 40.3}, "optB88-vdW against rev-vdW-DF2": {"on_each_member's_sign": {"agree": 12, "disagree": 0}, "on_each_pair's_order": {"agree": 51, "disagree": 0, "too_close_to_tell": 15}, "mean_difference": 0.005, "mean_absolute_difference_as_percent_of_the_mean_size": 2.4, "mean_absolute_difference_in_changes_between_members_as_percent_of_their_mean_size": 11.6}, "RPBE against rev-vdW-DF2": {"on_each_member's_sign": {"agree": 12, "disagree": 0}, "on_each_pair's_order": {"agree": 51, "disagree": 0, "too_close_to_tell": 15}, "mean_difference": -0.06, "mean_absolute_difference_as_percent_of_the_mean_size": 10.8, "mean_absolute_difference_in_changes_between_members_as_percent_of_their_mean_size": 26.2}}}]}